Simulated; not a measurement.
{"formula": "LaGaO3", "space_group": "I4/mcm", "property": "electronic permittivity and Born charges", "method": {"name": "HSE06 perturbation theory, with the ions held, on the structure from r²SCAN", "program": "dft", "known_error": "In our tests of HSE06 on 19 crystals without moments, the electronic permittivity was typically 2% from the measured one, and at worst 35% too low."}, "notes": ["The indices and the reflectance, at normal incidence, hold well below the gap and above the vibrations, and the polarisability is by Clausius and Mossotti's relation. A single permittivity is a mean over directions, and the single index and the reflectance follow from the mean electronic permittivity. The principal indices are listed lowest first, and the birefringence is their spread.", "Tensors have x along a and y in the plane of a and b, and a Born tensor is that of the atom at its site's listed position, with a row for each direction of the field. An element's sites are numbered in the structure's order.", "The remaining notes are on the crystal's structure and ground state.", "The gap in r²SCAN is typically 20 to 30% too narrow, by our tests."], "caution": "Some of these results are doubtful; see the notes after them.", "structure": {"cell": {"a": 5.471, "c": 7.847}, "sites": [["La", "4b", 0, 0.5, 0.25], ["Ga", "4c", 0, 0, 0], ["O", "4a", 0, 0, 0.25], ["O", "8h", 0.1996, 0.6996, 0]], "relaxed_in": "r²SCAN", "starting_structure": "a calculated one from the Open Quantum Materials Database"}, "values": {"electronic_permittivity": 4.4, "refractive_index": 2.1, "principal_refractive_indices": [2.078, 2.078, 2.136], "birefringence": 0.057, "reflectance_below_the_gap": 0.126, "electronic_polarisability_Å3_per_formula_unit": 7.45, "electronic_permittivity_tensor": [[4.32, 0, 0], [0, 4.32, 0], [0, 0, 4.56]], "born_charges_e": [{"site": "La", "mean": 4.29, "tensor": [[4.06, 0, 0], [0, 4.06, 0], [0, 0, 4.74]]}, {"site": "Ga", "mean": 3.33, "tensor": [[3.33, 0.07, 0], [-0.07, 3.33, 0], [0, 0, 3.32]]}, {"site": "O1", "mean": -2.54, "tensor": [[-2.38, 0, 0], [0, -2.38, 0], [0, 0, -2.86]]}, {"site": "O2", "mean": -2.54, "tensor": [[-2.5, 0.22, 0], [0.22, -2.5, 0], [0, 0, -2.6]]}]}, "ground_state": {"method": "r²SCAN", "program": "dft", "energy_above_hull_meV_per_atom": 6, "magnetic_order": "none"}, "notes_on_the_results": {"notes": ["The structure's stability wasn't tested in HSE06. In r²SCAN a vibration at Γ is imaginary, at 94i cm⁻¹.", "The remaining notes are on the crystal's structure and ground state.", "The crystal lies 6 meV per atom above another structure of this formula, a measured one (COD 1526869) in space group Pnma."]}, "run_times": {"this_property": ["HSE06 single point (10 atoms, 3×3×3 k-mesh): 6 s on 16 vCPUs (AMD EPYC).", "HSE06 DFPT permittivity and Born charges with their ground state (10 atoms, 3×3×3 k-mesh, further k-points of its own for the field's response): 25 s on 16 vCPUs (Intel Xeon).", "Together these used 8.3 vCPU-minutes."]}}